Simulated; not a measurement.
{"formula": "InSb", "space_group": "F-43m", "property": "point defect", "of": {"defect": "Te on Sb's site"}, "method": {"name": "r²SCAN+rVV10 supercell at one k-point, searched from several starting structures in PBEsol, corrected for its size, and set against HSE06's band edges, with the energies of the states that are stable or nearly so from a larger supercell of 128 atoms", "program": "VASP 6.6.1, with our DFT code for the band edges and the permittivity, and pydefect 0.10.1 for the correction", "known_error": "Twenty donors' levels were 0.15 eV from measured ones on average, but the seven deeper than 0.1 eV were 0.4 off and the worst 1.4; formation energies were 0.5 eV off for Schottky and Frenkel pairs, nearly all in halides, and a like calculation of neutral oxygen vacancies was 0.8 eV off; those tests had no larger supercell."}, "notes": ["The remaining notes are on the crystal's structure and ground state.", "With spin–orbit coupling a gap in r²SCAN+rVV10 is usually too narrow, so it needn't be nearer the real one than the gap without."], "caution": "Some of these results are doubtful; see the notes after them.", "structure": {"cell": {"a": 6.521}, "sites": [["In", "4a", 0, 0, 0], ["Sb", "4c", 0.25, 0.25, 0.25]], "relaxed_in": "r²SCAN+rVV10", "starting_structure": "a measured one from the Crystallography Open Database"}, "values": {"host_band_gap_eV": 0.36, "stable_charges": [1, 0], "further_charges_may_be_stable": true, "transition_levels": [{"charges": "+1/0", "above_valence_band_eV": 0.36, "below_conduction_band_eV": 0.0, "kind": "shallow donor"}], "formation_energy_with_fermi_level_at_valence_band_top_eV": {"+1": -0.16, "0": 0.2}, "formation_energy_with_fermi_level_in_mid_gap_eV": 0.02, "growth_for_these_energies": {"favours_the_defect": "most", "chemical_potentials_from_elements_at_0_K_eV": {"Te": -0.47, "Sb": 0.0}, "in_equilibrium_with": ["solid InTe (structure by analogy)"]}}, "measured": ["Measured on InSb (F-43m): defect level below the conduction band 0.6 meV (for Te, donor).", "Measured on InSb (F-43m): defect level below the conduction band 0.6 meV (for Te, donor, Sb site).", "Measured on InSb (F-43m): defect level below the conduction band 0.6 meV (for Te, shallow donor).", "Measured on InSb (F-43m): defect level below the conduction band 1 meV (for Te, shallow donor, approximate)."], "ground_state": {"method": "r²SCAN+rVV10", "program": "our DFT code", "energy_above_hull_meV_per_atom": 0, "magnetic_order": "none"}, "notes_on_the_results": {"notes": ["Charges from +1 to −1 were calculated, in a supercell of 54 atoms whose images lie 13.8 Å apart. There, at one mean-value k-point, away from Γ, VASP relaxed seven defect structures with PBEsol, and then, with r²SCAN+rVV10, the best at each charge that the defect held. A relaxation stops, often at its first step in the second functional, once it is predicted to gain under 4 meV more in the first or 8 meV in the second, and that gain is counted. One that runs out of steps may have up to 50 meV left. The size correction (after Kumagai and Oba) uses a static permittivity of 16.0, from our DFT code's perturbation theory with r²SCAN. That functional gives this crystal a direct gap of only 0.12 eV, so the permittivity is a rough one, from a coarse k-mesh that avoids the points of high symmetry.", "Aligned by the mean electrostatic potential, HSE06's valence-band top lies 0.13 eV below r²SCAN+rVV10's, and its conduction-band bottom 0.13 eV above r²SCAN+rVV10's, whose gap is 0.11 eV with the supercell's settings. Spin–orbit coupling is left out, and may narrow that gap by up to a few tenths of an eV. Unless it is said below, a deep level stays put while those edges move, so its depth changes by that edge's shift.", "With r²SCAN+rVV10, VASP also relaxed the states that are stable or nearly so in a larger supercell, of 128 atoms whose images lie 18.4 Å apart, and corrected them likewise. That changed their energies by −0.01 eV at +1. The results include those changes, while the structures and any other state's energy are the first cell's. Counting from the valence-band top, the first cell alone gave (+1/0) shallow, under 0.01 eV from the conduction-band bottom by a hydrogen-like model.", "The level (+1/0) is shallow: no deeper state of its electron was found by a search that began in PBEsol, and a hydrogen-like model with a calculated band mass of 0.045 free-electron masses binds it by under 0.01 eV.", "At a charge of +1, it has 4 In at 2.92 to 2.95 Å, where Sb had 4 In at 2.82 Å.", "With the Fermi level at the valence-band top, the formation energy is 2.54 eV at a charge of −1. By these runs that charge is never stable, and in a larger cell the defect may not keep it.", "With the Fermi level less than 0.16 eV above the valence-band top its energy is below zero, so it would form until it had pushed the Fermi level back.", "A DX centre isn't ruled out, since the search has missed that deep state of charge −1 in other such donors. With so narrow a gap in r²SCAN the bands are far from parabolic, so the band mass is rough, and so is a shallow level's depth. Only the nearest neighbours are listed, so longer bonds may be left out.", "The remaining notes are on the crystal's structure and ground state.", "In r²SCAN+rVV10, a gap as narrow as this crystal's is often half the real one, or less."]}, "run_times": {"this_property": ["Our DFT code, r²SCAN single point, 2 runs (2 atoms): 3 s (8×8×8 k-mesh) and 7 s (5×5×5 k-mesh) on 4 vCPUs (Intel Xeon).", "Our DFT code, r²SCAN single point with band energies, 4 runs (2 atoms, 7×7×7 k-mesh): from 4 s (bands at 4 k-points) to 12 s (bands at 2 k-points) on 4 vCPUs (Intel Xeon), summing to 30 s.", "Our DFT code, HSE06 single point (2 atoms, 6×6×6 k-mesh): 5 s on 16 vCPUs (Intel Xeon).", "Our DFT code, HSE06 single point with band energies, 3 runs (2 atoms, 6×6×6 k-mesh, bands at 2 k-points): 9 to 46 s each on 16 vCPUs (Intel Xeon), summing to 65 s.", "Our DFT code, r²SCAN DFPT permittivity and Born charges with their ground state (2 atoms, 5×5×5 k-mesh): 37 s on 4 vCPUs (Intel Xeon).", "Our DFT code, r²SCAN DFPT Γ-point phonons with their ground state (2 atoms, 5×5×5 k-mesh): 40 s on 4 vCPUs (Intel Xeon).", "pydefect, finite-size charge corrections, 8 runs: 2 to 3 s each on 4 vCPUs (AMD EPYC), summing to 17 s.", "Its runs, timed or not, include those on the perfect crystal, and any on an element, but not those behind its hull of competing phases."]}}